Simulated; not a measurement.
{"formula": "Ta5Ge3", "space_group": "I4/mcm", "property": "a calculation that gave no result", "of": {"calculation": "the Boltzmann equation for a metal", "settings": {"spin-orbit": true, "functional": "PBEsol"}}, "method": {"name": "An attempt at harmonic phonons and their coupling to the electrons by linear response in PBEsol, with spin–orbit coupling, and then at the Boltzmann equation", "program": "dft"}, "structure": {"cell": {"a": 6.627, "c": 12.023}, "sites": [["Ta", "4c", 0, 0, 0], ["Ta", "16l", 0.1608, 0.6608, 0.1539], ["Ge", "4a", 0, 0, 0.25], ["Ge", "8h", 0.364, 0.864, 0]], "relaxed_in": "r²SCAN", "starting_structure": "a calculated one from the Materials Project"}, "ground_state": {"method": "r²SCAN", "program": "dft", "energy_above_hull_meV_per_atom": 0, "magnetic_order": "none"}, "notes_on_the_results": {"notes": ["No value is given. The calculation needed more memory than a run is given here. For the linear response, the crystal was first relaxed again in PBEsol, where its volume is 1.3% smaller. The second relaxation has no spin–orbit coupling."]}, "run_times": {"this_calculation": ["PBEsol single point, 2 runs (16 atoms): 7 s (32 k-points) and 16 s (432 k-points) on 4 vCPUs (Intel Xeon 6975P-C).", "PBEsol relaxation (16 atoms, 147 k-points, 5 steps): 19 s on 4 vCPUs (Intel Xeon 6975P-C).", "PBEsol+SOC DFPT electron–phonon coupling with its ground state, Boltzmann resistivity and Eliashberg equations, out of memory (16 atoms, 243 k-points, 9-point q-mesh): 10 h on 60 vCPUs (AMD EPYC).", "Together these used 621 vCPU-hours."]}}